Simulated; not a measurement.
{"formula": "MgCr2O4", "space_group": "Fd-3m", "property": "relaxed structure and ground state", "method": {"name": "revPBE+D3", "program": "dft", "in_general": "The crystal is relaxed with density functional theory in a plane-wave PAW code, using revPBE+D3, with spin. That is revPBE, a GGA functional, with the D3(BJ) correction for dispersion forces. DFT starts from a learned potential's guess (PET-MAD or PET-OMat) where that lies near the starting structure, and from the starting structure too where the guess goes far. A few collinear magnetic orders are tried wherever a moment survives, and the relaxation keeps the starting symmetry unless such an order lowers it. All this is at 0 K, for perfectly ordered crystals, without zero-point energy, spin–orbit coupling or a Hubbard U."}, "values": {"volume_Å3_per_atom": 10.36, "density_g_per_cm3": 4.4, "formation_energy_eV_per_atom": -2.16, "band_gap_eV": 1.85, "least_direct_gap_eV": 1.85, "magnetic_order": "antiferromagnetic", "net_spin_moment_μB_per_formula_unit": 0.0, "largest_atomic_spin_moment_μB": 2.35}, "structure": {"origin_choice": 2, "cell": {"a": 8.34}, "sites": [["Mg", "8a", 0.125, 0.125, 0.125], ["Cr", "16d", 0.5, 0.5, 0.5], ["O", "32e", 0.2606, 0.2606, 0.2606]], "relaxed_in": "revPBE+D3", "starting_structure": "a measured one from the Crystallography Open Database", "before_relaxation": {"space_group": "Fd-3m", "origin_choice": 2, "cell": {"a": 8.327}, "sites": [["Mg", "8a", 0.125, 0.125, 0.125], ["Cr", "16d", 0.5, 0.5, 0.5], ["O", "32e", 0.2589, 0.2589, 0.2589]]}}, "measured": ["Measured at an unlisted temperature: a = 8.329 Å (Tarantino et al., IUCrJ, 2016; COD 1543900). The relaxed volume is 0.4% larger. In the measured cell, the relaxed fractional coordinates put every atom within 0.01 Å of its measured place.", "The calculation began from the structure of COD 1533115 (Ehrenberg et al., Powder Diffraction 17, 230, 2002)."], "notes_on_the_results": {"notes": ["Relaxed MgCr₂O₄: space group Fd-3m, 14 atoms in the primitive cell, 10.36 Å³ per atom, 4.40 g/cm³", "Neighbours: Mg has 4 O at 1.96 Å [MgO₄ tetrahedron]. Cr has 6 O at 2.00 Å [CrO₆ octahedron, angles 85 to 95°]. O has 1 Mg at 1.96 Å and 3 Cr at 2.00 Å. The shortest Cr–Cr distance is 2.95 Å, Mg–Cr 3.46 Å and Mg–Mg 3.61 Å.", "Formation energy: −2.160 eV per atom, from hcp Mg (space group P6_3/mmc), antiferromagnetic bcc Cr (space group Im-3m) and O₂ molecules.", "Magnetism: antiferromagnetic, with no net moment. Spins are opposed in 2/3 of the Cr–Cr pairs at 2.95 Å. The spins form (210) layers 0.9 Å apart, two up and two down. The moments within atomic spheres, whose radii are about 0.4 of each atom's shortest bond and so grow with it, are Cr ±2.35 μB.", "This is the lowest state found from six collinear starts. On the structure relaxed from parallel spins, rougher runs with fewer k-points give the states these energies in meV per Cr, by the share of Cr–Cr pairs that are opposed: this order (2/3 at 2.96 Å and 1/3 at 5.13 Å), −62; 2/3 at 2.96 Å and 2/3 at 5.13 Å, −58; half at 2.96 Å and half at 5.13 Å, −45; 1/3 at 2.96 Å and 2/3 at 5.13 Å, −33; parallel, 0. With each relaxed and with the full k-points, this state lies 71 meV per Cr below parallel spins. The list leaves out the state without moments, which lies at +1393.", "This order strains the crystal by up to 0.7% and shifts atoms by up to 0.02 Å, which is averaged out in the structure above.", "Band gap (revPBE+D3): 1.85 eV, direct. That is in the zone of the magnetic cell, which is twice as large as the crystal's primitive cell and folds its bands."]}, "run_times": {"this_calculation": ["The learned potential PET-OMat, first guess at the structure, which DFT may not use (14 atoms): 10 s on 4 vCPUs (Intel Xeon).", "revPBE+D3 single point, 10 runs: from 2 s (14 atoms, 4×4×4 k-mesh, light settings) to 20 s (28 atoms, 150 k-points, spin-polarised) on 4 vCPUs (AMD EPYC), summing to 62 s.", "revPBE+D3 relaxation (14 atoms, 4×4×4 k-mesh, spin-polarised, 5 steps): 6 s on 4 vCPUs (AMD EPYC).", "revPBE+D3 relaxation, 2 runs (28 atoms, 36 k-points, spin-polarised, 5 steps): 11 to 17 s each on 16 vCPUs (AMD EPYC).", "revPBE+D3 single point with band energies, 3 runs (28 atoms, 150 k-points, spin-polarised): from 11 s (bands at 19 k-points) to 22 s (bands at 65 k-points) on 16 vCPUs (AMD EPYC), summing to 54 s.", "s-dftd3, D3 dispersion energies at several volumes (14 atoms): 1 s on 4 vCPUs (Intel Xeon).", "Together these used 27 vCPU-minutes."]}}